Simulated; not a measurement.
{"formula": "KNaZn2P2", "space_group": "P-3m1", "property": "relaxed structure and formation energy", "method": {"name": "r²SCAN", "program": "dft", "known_error": "On compounds other than oxides and halides in our tests, it missed measured formation enthalpies by 0.06 eV per atom and volumes by 1.6% on average. Its competing phases and elements may have used any of our builds. Put on one zero, their energies agreed within 0.13 meV per atom in nine of ten, but about one magnetic run in fifty ended in another state."}, "notes": ["A learned potential took the relaxation's first steps, and DFT finished it. No distortion of lower symmetry was looked for, except any that an order of spins or orbitals brings, so the crystal may be unstable against one.", "The hull is built from a list of measured and predicted phases of these elements, in the same method. Most of those were relaxed by a learned potential and then loosely by DFT, which in a few left the potential's cell as it was.", "The formation energy is relative to bcc K, bcc Na, hcp Zn and black P (measured enthalpies usually start from red P or else from white P, which lies higher).", "Our list of phases has no other structure of this formula, so none was compared.", "The gap in r²SCAN is typically 20 to 30% too narrow, by our tests."], "values": {"formation_energy_eV_per_atom": -0.573, "energy_above_hull_meV_per_atom": 0, "cohesive_energy_eV_per_atom": 2.51, "band_gap_eV": 1.48, "gap_is_direct": true, "least_direct_gap_eV": 1.48, "density_g_per_cm3": 3.21, "volume_Å3_per_atom": 21.93, "magnetic_order": "none", "dimensions_of_bonding": 3, "is_polar": false, "nearest_neighbours_Å": {"Zn–P": 2.33, "Na–Zn": 3.13, "K–P": 3.44}, "neighbours": {"K": "6 P at 3.44 Å", "Na": "6 Zn at 3.13 Å and 6 P at 3.16 Å [NaP₆ octahedron, angles 79 to 101°]", "Zn": "3 P at 2.33 Å and 3 Na at 3.13 Å [ZnP₃ trigonal plane]", "P": "3 Zn at 2.33 Å, 3 Na at 3.16 Å and 3 K at 3.44 Å [PZn₃Na₃K₃ tricapped trigonal prism]"}, "shortest_distances_of_other_pairs_Å": {"K–Zn": 3.48}, "lowest_mixture_of_other_formulas": [{"formula": "KNa2Zn3P3", "space_group": "P6_3/mmc", "share_of_atoms": 0.75, "formation_energy_eV_per_atom": -0.567, "structure_is_from": "our own calculations"}, {"formula": "KZnP", "space_group": "P6_3/mmc", "share_of_atoms": 0.25, "formation_energy_eV_per_atom": -0.593, "structure_is_from": "the Materials Project"}], "energy_above_that_mixture_meV_per_atom": 0}, "structure": {"cell": {"a": 4.035, "c": 9.334}, "sites": [["K", "1a", 0, 0, 0], ["Na", "1b", 0, 0, 0.5], ["Zn", "2d", "1/3", "2/3", 0.2763], ["P", "2d", "1/3", "2/3", 0.7293]], "relaxed_in": "r²SCAN", "before_relaxation": {"source": "a calculated one from the Open Quantum Materials Database", "space_group": "P-3m1", "cell": {"a": 4.062, "c": 9.413}, "sites": [["K", "1a", 0, 0, 0], ["Na", "1b", 0, 0, 0.5], ["Zn", "2d", "1/3", "2/3", 0.277], ["P", "2d", "1/3", "2/3", 0.7296]]}}, "notes_on_the_results": {"notes": ["Through its 6 P, Na shares edges with 6 Na and 6 Zn, and corners with 6 Zn. Through its 3 P, Zn shares edges with 3 Na, and corners with 3 Na and 6 Zn (Zn–P–Zn 120°). That count leaves out K.", "The relaxed crystal is itself among the listed phases, one from our own calculations.", "No moments survive from a start with parallel spins.", "The band gap is direct, at Γ."]}, "run_times": {"relaxation_and_ground_state": ["The learned potential PET-MAD, first guess at the structure, which DFT may not use (6 atoms): 12 s on 4 vCPUs (AMD EPYC).", "r²SCAN single point, 2 runs (6 atoms): 9 s (324 k-points) and 11 s (72 k-points, spin-polarised) on 4 vCPUs (Intel Xeon).", "r²SCAN relaxation (6 atoms, 72 k-points, 5 steps): 10 s on 4 vCPUs (Intel Xeon).", "r²SCAN single point with band energies, 2 runs (6 atoms, 72 k-points): 6 s (bands at 4 k-points) and 10 s (bands at 81 k-points) on 4 vCPUs (Intel Xeon).", "Together these used 3.9 vCPU-minutes."]}}